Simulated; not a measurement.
{"formula": "K2SnHCl5", "space_group": "Cmc2_1", "property": "Mössbauer parameters", "of": {"nucleus": "119Sn"}, "method": {"name": "r²SCAN+rVV10", "program": "dft", "known_error": "In our tests its isomer shifts missed 27 measured ones by 0.12 mm/s on average, and its splittings were typically a quarter off, and too large for tin(II)."}, "notes": ["The parameters are for atoms at rest. Velocities are for the γ ray of 23.87 keV. The splitting has the sign of eQVzz, for the excited level's tabulated quadrupole moment Q of −132 mb (Stone, IAEA, INDC(NDS)-0833, 2021).", "The isomer shift is against CaSnO₃ or SnO₂, from the density at the nucleus by a straight line that is fitted to the measured shifts of 27 sites. How well it ranks similar crystals hasn't been tested.", "Spin–orbit coupling is left out, which can move the gradients at and beside Sn. In our tests it moved some heavy elements' by next to nothing, and Bi's in Bi₂Se₃ by over half.", "The remaining notes are on the crystal's structure and ground state.", "The gap of a halide in r²SCAN+rVV10 is typically 25 to 35% too narrow, by our tests."], "structure": {"cell": {"a": 4.267, "b": 17.708, "c": 12.309}, "sites": [["K", "4a", 0, 0.1227, 0], ["K", "4a", 0, 0.1344, 0.3374], ["Sn", "4a", 0, 0.1745, 0.6656], ["H", "4a", 0, 0.4827, 0.3044], ["Cl", "4a", 0, 0.0187, 0.6713], ["Cl", "4a", 0, 0.3084, 0.0099], ["Cl", "4a", 0, 0.3154, 0.3238], ["Cl", "4a", 0, 0.3339, 0.6671], ["Cl", "4a", 0, 0.4948, 0.9053]], "relaxed_in": "r²SCAN+rVV10", "starting_structure": "a calculated one from the Alexandria database"}, "values": {"sites": {"Sn": {"isomer_shift_mm_per_s": 4.37, "quadrupole_splitting_mm_per_s": 0.6, "Vzz_1e21_V_per_m2": -7.08, "asymmetry": 0.35, "Vzz_axis": "along b (towards a neighbouring Cl)"}}}, "ground_state": {"method": "r²SCAN+rVV10", "program": "dft", "energy_above_hull_meV_per_atom": 64, "magnetic_order": "none"}, "notes_on_the_results": {"notes": ["By Löwdin's projections, Sn's valence shell holds 1.95 s and 1.32 p electrons, of which the p orbital along the axis of Vzz holds 0.47 electrons, and the two across it 0.42 each on average. These counts move charge from anions to cations, so they compare only between sites with like neighbours, and to about 0.03 electron. In our tests an imbalance of under 0.2 electron followed the gradient poorly. In a few test crystals an s electron was worth about +3.6 mm/s of shift, and a p electron −0.4."]}, "run_times": {"this_property": ["r²SCAN+rVV10 single point with electric field gradients (18 atoms, 120 k-points): 19 s on 16 vCPUs (Intel Xeon).", "r²SCAN+rVV10 single point (18 atoms, 120 k-points): 9 s on 16 vCPUs (AMD EPYC).", "Together these used 7.5 vCPU-minutes."]}}